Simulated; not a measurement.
{"formula": "Ba2CaSe3", "space_group": "P-3m1", "property": "dielectric response", "method": {"name": "r²SCAN perturbation theory for the field, and r²SCAN+rVV10 finite displacements for the vibrations, at 0 K", "program": "dft", "known_error": "In our tests against measurements, in r²SCAN, electronic permittivities of main-group and closed-shell compounds were typically 4% too high (65 crystals), and static ones under 20 were 4% off (85, mostly measured at room temperature)."}, "notes": ["The indices and the reflectance, at normal incidence, hold well below the gap and above the vibrations, and the polarisability is by Clausius and Mossotti's relation. A single permittivity is a mean over directions, and the single index and the reflectance follow from the mean electronic permittivity. The principal indices are listed lowest first, and the birefringence is their spread.", "Tensors have x along a and y in the plane of a and b, and a Born tensor is that of the atom at its site's listed position, with a row for each direction of the field. An element's sites are numbered in the structure's order.", "The listed frequencies are harmonic, at Γ and transverse, with each degenerate set given once. Stability away from Γ wasn't calculated.", "The remaining notes are on the crystal's structure and ground state.", "The gap in r²SCAN+rVV10 is typically 20 to 30% too narrow, by our tests."], "structure": {"cell": {"a": 4.502, "c": 11.091}, "sites": [["Ba", "2d", "1/3", "2/3", 0.322], ["Ca", "1a", 0, 0, 0], ["Se", "1b", 0, 0, 0.5], ["Se", "2d", "1/3", "2/3", 0.856]], "relaxed_in": "r²SCAN+rVV10", "starting_structure": "a calculated one from the Open Quantum Materials Database"}, "values": {"static_permittivity": 11.8, "electronic_permittivity": 4.98, "ionic_permittivity": 6.85, "refractive_index": 2.23, "principal_refractive_indices": [2.226, 2.226, 2.241], "birefringence": 0.015, "reflectance_below_the_gap": 0.145, "electronic_polarisability_Å3_per_formula_unit": 26.5, "static_permittivity_tensor": [[11.8, 0, 0], [0, 11.8, 0], [0, 0, 11.9]], "electronic_permittivity_tensor": [[4.95, 0, 0], [0, 4.95, 0], [0, 0, 5.02]], "born_charges_e": [{"site": "Ba", "mean": 2.56, "tensor": [[2.5, 0, 0], [0, 2.5, 0], [0, 0, 2.69]]}, {"site": "Ca", "mean": 2.36, "tensor": [[2.46, 0, 0], [0, 2.46, 0], [0, 0, 2.15]]}, {"site": "Se1", "mean": -2.56, "tensor": [[-2.49, 0, 0], [0, -2.49, 0], [0, 0, -2.69]]}, {"site": "Se2", "mean": -2.46, "tensor": [[-2.48, 0, 0], [0, -2.48, 0], [0, 0, -2.42]]}], "infrared_active_frequencies_cm-1": [83, 111, 115, 136, 150, 218], "permittivity_that_each_adds": [0.23, 1.09, 2.05, 1.08, 2.29, 0.12], "other_optical_frequencies_cm-1": [65, 102, 117, 167], "highest_polar_longitudinal_frequency_cm-1": 233}, "ground_state": {"method": "r²SCAN+rVV10", "program": "dft", "energy_above_hull_meV_per_atom": 37, "magnetic_order": "none"}, "notes_on_the_results": {"notes": ["Of the 6.85 that the ions add to the mean permittivity, 2.29 comes from the vibration at 150 cm⁻¹ (kinetic energy 69% Ca and 30% Se), 2.05 from that at 115 cm⁻¹ (71% Se and 28% Ba) and 1.09 from that at 111 cm⁻¹ (63% Se and 35% Ba). The lowest vibration that adds 0.1 or more is at 83 cm⁻¹ (55% Se, 23% Ca and 21% Ba), and adds 0.23. The polar vibrations' mean frequency, weighted by what each adds and taken over inverse squares, is 125 cm⁻¹.", "The lowest optical vibration's kinetic energy is 83% Ba and 17% Se, and the highest one's 76% Ca and 18% Se.", "The structure's symmetry forbids piezoelectricity."]}, "run_times": {"this_property": ["r²SCAN+rVV10 finite-difference Γ-point phonons with their ground state (6 atoms, 72 k-points): 17 s on 16 vCPUs (Intel Xeon).", "r²SCAN DFPT permittivity and Born charges with their ground state (6 atoms, 72 k-points, further k-points of its own for the field's response): 51 s on 4 vCPUs (AMD EPYC).", "Together these used 7.9 vCPU-minutes."]}}